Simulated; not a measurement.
{"formula": "Sr2Pd6GaSi", "space_group": "C2/m", "property": "relaxed structure and formation energy", "method": {"name": "r²SCAN", "program": "dft", "known_error": "On alloys and other crystals with few anions or none in our tests, it missed measured formation enthalpies by 0.05 eV per atom and volumes by 1.5% on average. Its competing phases and elements may have used any of our builds. Put on one zero, their energies agreed within 0.13 meV per atom in nine of ten, but about one magnetic run in fifty ended in another state."}, "notes": ["A learned potential took the relaxation's first steps, and DFT finished it. No distortion of lower symmetry was looked for, except any that an order of spins or orbitals brings, so the crystal may be unstable against one.", "The hull is built from a list of measured and predicted phases of these elements, in the same method. Most of those were relaxed by a learned potential and then loosely by DFT, which in a few left the potential's cell as it was.", "In our tests the cohesive energies of 22 transition metals missed by 0.4 eV per atom on average, and a compound carries its elements' errors in proportion.", "The states at the Fermi level are averaged over about 0.1 eV.", "A label such as Pd1 counts that element's sites, in the structure's order.", "Our list of phases has no other structure of this formula, so none was compared."], "values": {"formation_energy_eV_per_atom": -0.683, "energy_above_hull_meV_per_atom": 72, "cohesive_energy_eV_per_atom": 4.25, "band_gap_eV": 0.0, "states_at_fermi_level_per_eV_per_atom": 0.31, "unenhanced_sommerfeld_coefficient_mJ_per_K2_per_mol_of_atoms": 0.73, "density_g_per_cm3": 7.41, "volume_Å3_per_atom": 20.43, "magnetic_order": "none", "dimensions_of_bonding": 3, "is_polar": false, "nearest_neighbours_Å": {"Pd–Si": 2.36, "Pd–Ga": 2.51, "Sr–Pd": 3.13}, "neighbours": {"Sr": "11 Pd at 3.13 to 3.46 Å and 2 Ga at 3.60 Å", "Pd1": "1 Si at 2.41 Å, 1 Ga at 2.51 Å, 4 Pd (2 at 2.72 and 2 at 2.73 Å) and 3 Sr (2 at 3.13 and 1 at 3.35 Å)", "Pd2": "1 Si at 2.36 Å, 1 Ga at 2.53 Å, 4 Pd at 2.72 to 2.91 Å and 4 Sr at 3.22 to 3.46 Å", "Ga": "6 Pd (2 at 2.51 and 4 at 2.53 Å) and 4 Sr at 3.60 Å", "Si": "6 Pd (4 at 2.36 and 2 at 2.41 Å)"}, "shortest_distances_of_other_pairs_Å": {"Sr–Si": 3.72}, "lowest_mixture_of_other_formulas": [{"formula": "Sr2Pd6Si", "space_group": "R-3m", "share_of_atoms": 0.45, "formation_energy_eV_per_atom": -0.707, "structure_is_by_analogy": true}, {"formula": "SrPd3Ga2", "space_group": "P6/mmm", "share_of_atoms": 0.3, "formation_energy_eV_per_atom": -0.812, "structure_is_from": "OQMD"}, {"formula": "SrPd3Si", "space_group": "P4mm", "share_of_atoms": 0.25, "formation_energy_eV_per_atom": -0.775, "structure_is_by_analogy": true}], "energy_above_that_mixture_meV_per_atom": 72}, "structure": {"cell": {"a": 11.758, "b": 5.697, "c": 7.908, "beta": 129.51}, "sites": [["Sr", "4i", 0.2595, 0, 0.8031], ["Pd", "4i", 0.251, 0, 0.3708], ["Pd", "8j", 0.0205, 0.2445, 0.2849], ["Ga", "2a", 0, 0, 0], ["Si", "2d", 0, 0.5, 0.5]], "relaxed_in": "r²SCAN", "before_relaxation": {"source": "a calculated one from the Alexandria database", "space_group": "C2/m", "cell": {"a": 11.803, "b": 5.774, "c": 7.94, "beta": 129.22}, "sites": [["Sr", "4i", 0.2616, 0, 0.8028], ["Pd", "4i", 0.2511, 0, 0.3719], ["Pd", "8j", 0.0183, 0.2429, 0.2847], ["Ga", "2a", 0, 0, 0], ["Si", "2d", 0, 0.5, 0.5]]}}, "notes_on_the_results": {"notes": ["The formation energy is relative to fcc Sr (ferromagnetic in r²SCAN, unlike the real metal; the moments lower that metal by about 8 meV per Sr atom), fcc Pd (ferromagnetic in r²SCAN, unlike the real metal; the moments lower that metal by about 10 meV per Pd atom), α-Ga and diamond Si.", "No lower state came from starting with parallel spins."]}, "run_times": {"relaxation_and_ground_state": ["The learned potential PET-MAD, first guess at the structure, which DFT may not use (10 atoms): 18 s on 4 vCPUs (AMD EPYC).", "r²SCAN single point, 2 runs (10 atoms): 14 s (180 k-points, light settings) and 24 s (45 k-points, spin-polarised) on 4 vCPUs.", "r²SCAN single point, 3 runs (10 atoms): from 8 s (180 k-points, spin-polarised, light settings) to 14 s (480 k-points) on 16 vCPUs (AMD EPYC), summing to 32 s.", "r²SCAN relaxation, 2 runs (10 atoms, 5 steps): 13 s (200 k-points) and 27 s (480 k-points) on 16 vCPUs (AMD EPYC).", "r²SCAN single point with band energies (10 atoms, 245 k-points, bands at 300 k-points): 15 s on 16 vCPUs (AMD EPYC).", "Together these used 27 vCPU-minutes."]}}